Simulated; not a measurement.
{"formula": "Hf5TiIn4", "space_group": "P4/mmm", "property": "relaxed structure and formation energy", "method": {"name": "r²SCAN", "program": "dft", "known_error": "On alloys and other crystals with few anions or none in our tests, it missed measured formation enthalpies by 0.05 eV per atom and volumes by 1.5% on average. Its competing phases and elements may have used any of our builds. Put on one zero, their energies agreed within 0.13 meV per atom in nine of ten, but about one magnetic run in fifty ended in another state."}, "notes": ["A learned potential took the relaxation's first steps, and DFT finished it. No distortion of lower symmetry was looked for, except any that an order of spins or orbitals brings, so the crystal may be unstable against one.", "The values with spin–orbit coupling rest on a further run, with no atom moved. All the others leave it out.", "The hull is built from a list of measured and predicted phases of these elements, in the same method. Most of those were relaxed by a learned potential and then loosely by DFT, which in a few left the potential's cell as it was.", "In our tests the cohesive energies of 22 transition metals missed by 0.4 eV per atom on average, and a compound carries its elements' errors in proportion.", "The states at the Fermi level are averaged over about 0.1 eV.", "A label such as Hf1 counts that element's sites, in the structure's order.", "The formation energy is relative to hcp Hf, ω-Ti (lower in r²SCAN than its usual form) and tetragonal In.", "Our list of phases has no other structure of this formula, so none was compared."], "structure": {"cell": {"a": 3.089, "c": 22.147}, "sites": [["Hf", "1a", 0, 0, 0], ["Hf", "2g", 0, 0, 0.2005], ["Hf", "2g", 0, 0, 0.4066], ["Ti", "1d", 0.5, 0.5, 0.5], ["In", "2h", 0.5, 0.5, 0.1006], ["In", "2h", 0.5, 0.5, 0.3014]], "relaxed_in": "r²SCAN", "before_relaxation": {"source": "a calculated one from the Alexandria database", "space_group": "P4/mmm", "cell": {"a": 3.099, "c": 22.252}, "sites": [["Hf", "1a", 0, 0, 0], ["Hf", "2g", 0, 0, 0.2005], ["Hf", "2g", 0, 0, 0.4071], ["Ti", "1d", 0.5, 0.5, 0.5], ["In", "2h", 0.5, 0.5, 0.1003], ["In", "2h", 0.5, 0.5, 0.3016]]}}, "values": {"formation_energy_eV_per_atom": -0.207, "energy_above_hull_meV_per_atom": 33, "cohesive_energy_eV_per_atom": 4.82, "band_gap_eV": 0.0, "states_at_fermi_level_per_eV_per_atom": 0.77, "unenhanced_sommerfeld_coefficient_mJ_per_K2_per_mol_of_atoms": 1.8, "density_g_per_cm3": 11.0, "volume_Å3_per_atom": 21.13, "magnetic_order": "none", "formation_energy_with_spin_orbit_eV_per_atom": -0.21, "band_gap_with_spin_orbit_eV": 0.0, "states_at_fermi_level_with_spin_orbit_per_eV_per_atom": 0.74, "dimensions_of_bonding": 3, "is_polar": false, "nearest_neighbours_Å": {"Hf–Ti": 3.01, "Hf–Hf": 3.09, "In–In": 3.09}, "neighbours": {"Hf1": "4 Hf at 3.09 Å and 8 In at 3.12 Å [cuboctahedron]", "Hf2": "4 Hf at 3.09 Å and 8 In (4 at 3.11 and 4 at 3.13 Å) [cuboctahedron]", "Hf3": "4 Ti at 3.01 Å, 4 Hf at 3.09 Å and 4 In at 3.19 Å [cuboctahedron]", "Ti": "8 Hf at 3.01 Å and 4 Ti at 3.09 Å [cuboctahedron]", "In1": "4 In at 3.09 Å and 8 Hf (4 at 3.11 and 4 at 3.12 Å) [cuboctahedron]", "In2": "4 In at 3.09 Å and 8 Hf (4 at 3.13 and 4 at 3.19 Å) [cuboctahedron]"}, "lowest_mixture_of_other_formulas": [{"formula": "Hf5In3", "space_group": "P4/mmm", "share_of_atoms": 0.4, "formation_energy_eV_per_atom": -0.231, "structure_is_from": "Alexandria"}, {"formula": "Hf3Ti2In3", "space_group": "P6_3/mcm", "share_of_atoms": 0.4, "formation_energy_eV_per_atom": -0.24, "structure_is_by_analogy": true}, {"formula": "HfIn", "space_group": "P4/mmm", "share_of_atoms": 0.2, "formation_energy_eV_per_atom": -0.257, "structure_is_by_analogy": true}], "energy_above_that_mixture_meV_per_atom": 33}, "notes_on_the_results": {"notes": ["No lower state came from starting with parallel or opposed spins."]}, "run_times": {"relaxation_and_ground_state": ["The learned potential PET-MAD, first guess at the structure, which DFT may not use (10 atoms): 10 s on 4 vCPUs (AMD EPYC).", "r²SCAN single point, 10 runs: from 8 s (10 atoms, 144 k-points, light settings) to 38 s (10 atoms, 144 k-points, spin-polarised, light settings) on 4 vCPUs, summing to 3.7 min.", "r²SCAN single point, 3 runs (20 atoms, spin-polarised, light settings): from 22 s (81 k-points) to 39 s (98 k-points) on 16 vCPUs (Intel Xeon), summing to 96 s.", "r²SCAN relaxation, 2 runs (10 atoms): 11 s (196 k-points, 4 steps) and 15 s (484 k-points, 3 steps) on 16 vCPUs (Intel Xeon).", "r²SCAN single point with band energies (10 atoms, 200 k-points, bands at 120 k-points): 9 s on 16 vCPUs (Intel Xeon).", "r²SCAN single point with density of states (10 atoms, 98 k-points, 784-point k-mesh for the density of states): 42 s on 4 vCPUs (Intel Xeon).", "r²SCAN+SOC single point with density of states (10 atoms, 98 k-points, 784-point k-mesh for the density of states): 43 s on 16 vCPUs (Intel Xeon).", "Together these used 65 vCPU-minutes."]}}